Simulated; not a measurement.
{"formula": "BaMgZn2In2", "space_group": "P-3m1", "property": "plasma frequency and Fermi velocity", "method": {"name": "r²SCAN", "program": "The DFT code and BoltzTraP2 26.3.1", "known_error": "In our tests on 28 metals, its plasma frequencies missed the measured ones by 13% in the median and were mostly too high, most of all in the magnets Fe and FeSn, at 1.7 and 2.6 times the measured."}, "notes": ["BoltzTraP2 interpolated the bands from 423 irreducible k-points. The sums over the Fermi surface are at 300 K, without spin–orbit coupling. The plasma frequency is Drude's, unscreened. All electrons are taken to have one mean free path λ, which isn't calculated. Correlations that make electrons heavier are left out."], "values": {"plasma_frequency_eV": 4.47, "rms_fermi_velocity_1e5_m_per_s": 6.81, "resistivity_times_mean_free_path_1e-16_ohm_m2": 17.8, "lowest_plasma_frequency_eV": 3.82, "highest_plasma_frequency_eV": 4.76, "resistivity_times_mean_free_path_along_best_axis_1e-16_ohm_m2": 16.4, "resistivity_times_mean_free_path_along_worst_axis_1e-16_ohm_m2": 21.5}, "structure": {"cell": {"a": 4.663, "c": 8.08}, "sites": [["Ba", "1a", 0, 0, 0], ["Mg", "1b", 0, 0, 0.5], ["Zn", "2d", "1/3", "2/3", 0.3142], ["In", "2d", "1/3", "2/3", 0.7]], "relaxed_in": "r²SCAN", "starting_structure": "a calculated one from the Alexandria database"}, "ground_state": {"method": "r²SCAN", "program": "dft", "energy_above_hull_meV_per_atom": 94, "magnetic_order": "none"}, "notes_on_the_results": {"notes": ["The plasma frequency is 4.76 eV in the ab plane and 3.82 along c, with a root mean square of 4.47. On their own k-mesh, these sums have 0.42 states per eV and atom at the Fermi level.", "The resistivity times λ is 16.4 × 10⁻¹⁶ Ω m² in the ab plane and 21.5 along c, with a harmonic mean of 17.8."]}, "run_times": {"this_property": ["r²SCAN single point with band energies, 2 runs (6 atoms, 375 k-points): 29 s (bands at 69 k-points) and 42 s (bands at 161 k-points) on 4 vCPUs (Intel Xeon).", "r²SCAN single point with band energies, 3 runs (6 atoms, 375 k-points): from 6 s (bands at 423 k-points) to 11 s (bands at 320 k-points) on 16 vCPUs, summing to 26 s.", "BoltzTraP2, band interpolation and Boltzmann transport, 3 runs (6 atoms, 6 bands): from 11 s (69 irreducible k-points) to 14 s (161 irreducible k-points) on 4 vCPUs (AMD EPYC), summing to 37 s.", "Together these used 14 vCPU-minutes."]}}